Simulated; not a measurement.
{"formula": "Rb2InWF6", "space_group": "Fm-3m", "property": "band gap", "method": {"name": "HSE06, without phonons or spin–orbit coupling", "program": "dft", "known_error": "In our one test on a magnet of a 4d or 5d metal HSE06's gap was about 2 eV wider than the measured one, and in 44 magnetic insulators of 3d metals it missed by 0.7 eV on average."}, "notes": ["Whether the gap is direct is judged in the zone of the magnetic cell, which is twice as large as the crystal's primitive cell and folds its bands.", "Excitations within a partly filled d shell can absorb light far below this gap.", "Spin–orbit coupling, which is left out, may change this gap.", "An atomic sphere holds only a third to three quarters of a 4d or 5d ion's spin.", "The remaining notes are on the crystal's structure and ground state.", "The gap in r²SCAN+U may be too narrow, but a U on Mo or W can also open a gap in a crystal that is really a metal.", "The magnetic orders were compared without spin–orbit coupling, which is strong on W, and can change which is lowest.", "r²SCAN+U can choose the wrong magnetic order, or give one to a crystal that really has none."], "caution": "The crystal's structure or ground state is in some doubt; see the notes after the results.", "values": {"band_gap_eV": 3.14, "gap_type": "direct", "least_direct_gap_eV": 3.14, "band_gap_with_spin_orbit_eV": null, "sizes_of_the_largest_moments_within_atomic_spheres_μB": {"W": 1.49}}, "structure": {"cell": {"a": 9.249}, "sites": [["Rb", "8c", 0.25, 0.25, 0.25], ["In", "4a", 0, 0, 0], ["W", "4b", 0.5, 0.5, 0.5], ["F", "24e", 0.2759, 0, 0]], "relaxed_in": "r²SCAN+U (U = 3 eV on W)", "starting_structure": "a calculated one from the Alexandria database"}, "ground_state": {"method": "r²SCAN+U", "program": "dft", "energy_above_hull_meV_per_atom": 173, "band_gap_eV": 3.54, "band_gap_with_spin_orbit_eV": 3.37, "magnetic_order": "antiferromagnetic", "kind_of_order_is_decided_in_this_method": false}, "notes_on_the_results": {"notes": ["HSE06 with spin–orbit coupling isn't set up here for magnets. The change that the coupling makes in r²SCAN+U would leave a gap of 2.97 eV, but what it does to this partly filled shell there needn't hold in HSE06.", "The remaining notes are on the crystal's structure and ground state.", "The lowest calculated mixture of competing phases rests on the fitted energy of W, with which that metal's compounds are usually off by 0.1 eV for each of its atoms, and seldom by over 0.3. Alloys and other metal-rich compounds of W are left out in r²SCAN+U, and one of them might lower the mixture.", "The magnetic order is undecided, since the lowest states are too close to rank with confidence.", "The gap depends on the order: in r²SCAN+U and on the same k-points, another state, with a net moment of 3.0 μB per formula unit, has a gap that is 0.11 eV narrower."]}, "run_times": {"this_property": ["HSE06 single point with band energies (20 atoms, 16 k-points, bands at 4 k-points, spin-polarised): 41 s on 16 vCPUs (Intel Xeon).", "PBEsol+U single point (20 atoms, 16 k-points, spin-polarised): 11 s on 4 vCPUs (Intel Xeon).", "HSE06 single point (20 atoms, 16 k-points, spin-polarised): 15 s on 16 vCPUs (AMD EPYC).", "Together these used 16 vCPU-minutes."]}}